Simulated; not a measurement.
{"formula": "KPu2Cl7", "space_group": "Cmmm", "property": "magnetic ground state among collinear orders", "method": {"name": "r²SCAN+U (U = 1 eV on Pu)", "program": "dft", "known_error": "Our tests don't give its error for the magnetic order of a compound of Np or Pu, and it can choose the wrong order, or give one to a crystal that really has none."}, "notes": ["The moments are spins alone, and a site's is that within a sphere whose radius is about 0.4 of its atom's shortest bond.", "The values with spin–orbit coupling rest on a further run, with no atom moved and the spins started along c. All the others leave it out. A small change in an actinide's spin doesn't show that the coupling matters little.", "The moments on plutonium are the spins alone, without the orbital moment, which opposes the spin and is usually as large or larger. The real moments on plutonium, and their order, may be quite different, or they may vanish. With five 5f electrons plutonium's real moment is about 1 μB at most, and with six it is zero, so a larger spin here doesn't mean a larger real moment.", "With spin–orbit coupling a gap in r²SCAN+U is usually too narrow, so it needn't be nearer the real one than the gap without."], "caution": "Some of these results are doubtful; see the notes after them.", "structure": {"cell": {"a": 8.706, "b": 13.955, "c": 5.417}, "sites": [["K", "2a", 0, 0, 0], ["Pu", "4j", 0, 0.3032, 0.5], ["Cl", "2c", 0.5, 0, 0.5], ["Cl", "4i", 0, 0.2889, 0], ["Cl", "8q", 0.1871, 0.1379, 0.5]], "relaxed_in": "r²SCAN+U (U = 1 eV on Pu)", "starting_structure": "a calculated one from the Alexandria database"}, "values": {"magnetic_order": "antiferromagnetic", "kind_of_order_is_decided_in_this_method": true, "net_moment_μB_per_formula_unit": 0.0, "site_moments_μB": {"Pu": [4.71, -4.71]}, "with_spin_orbit": {"sizes_of_spin_moments_μB": {"Pu": 4.54}}, "without_it_on_the_same_k_points": {"sizes_of_spin_moments_μB": {"Pu": 4.71}}, "list_of_orders": [{"order": "the ground state's order (spins opposed in all of the Pu–Pu pairs at 4.60 Å, all at 5.41 Å and none at 5.49 Å)", "energy_meV_per_magnetic_atom": -3.2}, {"order": "spins opposed in half of the Pu–Pu pairs at 4.60 Å, all at 5.41 Å and none at 5.49 Å", "energy_meV_per_magnetic_atom": -3.2}, {"order": "spins opposed in none of the Pu–Pu pairs at 4.60 Å, all at 5.41 Å and none at 5.49 Å", "energy_meV_per_magnetic_atom": -3.1}, {"order": "spins opposed in all of the Pu–Pu pairs at 4.60 Å, all at 5.41 Å and all at 5.49 Å", "energy_meV_per_magnetic_atom": -2.6}, {"order": "parallel spins", "energy_meV_per_magnetic_atom": 0}]}, "ground_state": {"method": "r²SCAN+U", "program": "dft", "energy_above_hull_meV_per_atom": 58}, "notes_on_the_results": {"notes": ["By their coarse meshes of k-points, the list's energies can be several meV off.", "Spins are opposed in all of the Pu–Pu pairs at 4.60 Å and in all at 5.42 Å. The pairs that Cl bridges at over 140° are Pu–Cl–Pu at 5.42 Å (172°), all opposed; and Pu–Cl–Pu at 5.49 Å (180°), all parallel.", "This is the lowest state found from 12 collinear starts. The list's distances and energies, per Pu, are from rougher runs with fewer k-points, on the structure relaxed from parallel spins. With the two compared states relaxed and with the full k-points, this state lies 3.4 meV per Pu below parallel spins. The list leaves out further states, from −2.5 up.", "The electrons with a U may settle in several states, and this is the lowest that a search found in this cell."]}}